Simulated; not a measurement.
{"formula": "La2MgPtO6", "space_group": "P2_1/c", "property": "point defect", "of": {"defect": "Pt on La's site"}, "method": {"name": "r²SCAN supercell at one k-point, searched from several starting structures in PBEsol, relaxed in VASP, given its energies by single points in our DFT code, corrected for its size, and set against HSE06's band edges", "program": "VASP 6.6.1 for the supercells' structures, with our DFT code for their energies, our DFT code for the band edges and the permittivity, and pydefect 0.10.1 for the correction", "known_error": "This sort of defect wasn't checked systematically, but donors' levels deeper than 0.1 eV were 0.4 eV from measured ones on average, and anion vacancies' 0.6 eV; formation energies were 0.5 eV off for Schottky and Frenkel pairs, nearly all in halides, and a like calculation of neutral oxygen vacancies was 0.8 eV off. All those tests but the oxygen vacancies' had VASP's energies for the supercells, and not our DFT code's. The cells weren't relaxed again in our DFT code, which would usually change the energies only slightly. A capture's relaxation and emission peak are more sensitive to that."}, "notes": ["Charges from +3 to −3 were calculated, in a supercell of 80 atoms whose images lie 11.2 Å apart. There, at one mean-value k-point, away from Γ, VASP relaxed 27 defect structures with PBEsol, and then, with r²SCAN, the best at each charge that the defect held. A relaxation stops, often at its first step in the second functional, once it is predicted to gain under 4 meV more in the first or 8 meV in the second, and that gain is counted. One that runs out of steps may have up to 50 meV left. The size correction (after Kumagai and Oba) uses a static permittivity of 18.6 to 19.2 by axis.", "Where Pt has a partly filled d or f shell, its levels are less sure, since r²SCAN misplaces such a shell.", "The remaining notes are on the crystal's structure and ground state.", "In our tests on compounds of Rh, Ir, Pd, Pt or Au with oxygen or a halogen, the gap in r²SCAN was typically 30 to 50% narrower than HSE06's, which may itself be too wide."], "caution": "Some of these results are doubtful; see the notes after them.", "values": {"host_band_gap_eV": 3.9, "stable_charges": [1, 0, -1, -2, -3], "transition_levels": [{"charges": "+1/0", "above_valence_band_eV": 1.31, "below_conduction_band_eV": 2.58}, {"charges": "0/-1", "above_valence_band_eV": 1.44, "below_conduction_band_eV": 2.46}, {"charges": "-1/-2", "above_valence_band_eV": 2.81, "below_conduction_band_eV": 1.09}, {"charges": "-2/-3", "above_valence_band_eV": 2.95, "below_conduction_band_eV": 0.95}], "formation_energy_with_fermi_level_at_valence_band_top_eV": {"+2": 1.72, "+1": 1.45, "0": 2.77, "-1": 4.21, "-2": 7.02, "-3": 9.97}, "formation_energy_with_fermi_level_in_mid_gap_eV": 2.26, "growth_for_these_energies": {"favours_the_defect": "most", "chemical_potentials_from_elements_at_0_K_eV": {"Pt": -0.04, "La": -8.02}, "in_equilibrium_with": ["O₂ gas at 1000 K and 1 bar", "solid MgO from the Materials Project", "solid LaPt₂O₄ (structure by analogy)"]}, "opposite_growth": {"chemical_potentials_from_elements_at_0_K_eV": {"Pt": -0.97, "La": -7.56}, "in_equilibrium_with": ["O₂ gas at 1000 K and 1 bar", "solid MgO from the Materials Project", "solid La₂O₃ from the Materials Project"], "adds_to_formation_energy_eV": 1.4}, "unpaired_electrons": {"+1": 0, "0": 1, "-1": 0, "-2": 1, "-3": 0}, "capture_of_a_carrier": {"charge_before": 0, "captures": "electron", "zero_phonon_line_eV": 2.46, "relaxation_energy_eV": 1.0, "mean_phonon_energy_meV": 41, "huang_rhys_factor": null, "classical_barrier_to_nonradiative_capture_eV": 0.53, "emission_peak_if_radiative_eV": 1.46, "emission_width_at_300_K_eV": 0.59}}, "structure": {"cell": {"a": 5.589, "b": 5.642, "c": 9.692, "beta": 125.23}, "sites": [["La", "4e", 0.2589, 0.0414, 0.7498], ["Mg", "2a", 0, 0, 0], ["Pt", "2d", 0.5, 0, 0.5], ["O", "4e", 0.1695, 0.0187, 0.2519], ["O", "4e", 0.2567, 0.7087, 0.0443], ["O", "4e", 0.3372, 0.2129, 0.0446]], "relaxed_in": "r²SCAN", "starting_structure": "a calculated one from the Open Quantum Materials Database"}, "ground_state": {"method": "r²SCAN", "program": "our DFT code", "energy_above_hull_meV_per_atom": 0, "magnetic_order": "none"}, "notes_on_the_results": {"notes": ["Aligned by the mean electrostatic potential, HSE06's valence-band top lies 0.86 eV below r²SCAN's, and its conduction-band bottom 0.48 eV above r²SCAN's, whose gap is 2.56 eV with the supercell's settings. These values leave out spin–orbit coupling, which narrows the ground state's gap by 0.09 eV. Unless it is said below, a deep level stays put while those edges move, so its depth changes by that edge's shift.", "The formation energies and levels are from single points in our DFT code with r²SCAN, at the same k-point, on the structures that VASP relaxed: the perfect cell's and the defect's at charges of +3, +2, +1, 0, −1, −2 and −3. The elements' energies are our DFT code's too, as the chemical potentials are. The structures, the spins, the orbitals that decide which states count and the relaxation that follows a capture are VASP's. So are r²SCAN's own gap and band edges above, and the energy by which the perfect crystal traps a carrier, which therefore compares only roughly with the energies here.", "At a charge of +1, it has 6 O at 2.07 to 2.25 Å, where La had 8 O at 2.41 to 2.80 Å (of which 2 O are now 3.21 to 3.35 Å away), and lies 0.5 Å off the site. At a charge of 0, with one unpaired electron and 60% of the atoms' spin on one Pt, it has 5 O at 2.08 to 2.47 Å, where La had 8 O at 2.41 to 2.80 Å (of which 3 O are now 2.92 to 3.36 Å away), and lies 0.6 Å off the site. At a charge of −1, it has 4 O at 2.05 to 2.10 Å, where La had 8 O at 2.41 to 2.80 Å (of which 4 O are now 3.24 to 3.60 Å away), and lies 0.9 Å off the site. At a charge of −2, with one unpaired electron and 74% of the atoms' spin on one Pt, it has 3 O at 2.07 to 2.79 Å, where La had 8 O at 2.41 to 2.80 Å (of which 5 O are now 2.64 to 3.59 Å away), and lies 0.7 Å off the site. At a charge of −3, it has 3 O at 2.03 to 2.94 Å, where La had 8 O at 2.41 to 2.80 Å (of which 5 O are now 3.14 to 3.62 Å away), and lies 0.8 Å off the site.", "At a charge of 0 the defect can capture an electron from the conduction-band bottom, which frees 2.46 eV. The atoms then move, by 16.7 amu^½ Å in mass-weighted distance, and give 1.00 eV to phonons, so the emission peaks at 1.46 eV. Of that relaxation, 0.31 eV is the correction for the cell's size, mostly for the ions' polarisation beyond it. The motion and its forces are only those within the cell. By the forces that set off that motion, the phonons' mean energy is 41 meV, and so the Huang–Rhys factor is 25. That makes the band 0.48 eV wide at half its height in the cold, and 0.59 eV at 300 K. The two states' parabolas cross 0.53 eV up, which is the classical barrier to capture without light. Any error in HSE06's gap passes into these energies. Stiff modes rule the phonons' mean energy, and far softer ones the atoms' motion, so that Huang–Rhys factor can't be trusted. This isn't the light of a transition within Pt's own d or f shells, which wasn't calculated. The electron is taken from its band's edge, though by this method it first traps itself in this crystal, by 0.91 eV, which would lower the zero-phonon line by as much. In our tests in GaN, this method's emission peaks were 0.15 to 0.9 eV too low.", "With the Fermi level at the valence-band top, the formation energy is 3.84 eV at a charge of +3. By these runs that charge is never stable, and in a larger cell the defect may not keep it.", "O₂ is taken as no richer than at 1000 K and 1 bar, and all else is at 0 K. With the Fermi level less than 0.58 eV below the conduction-band bottom its energy is below zero, so it would form until it had pushed the Fermi level back.", "At a charge of +2, where it isn't stable, the last carriers may be the band's own, which only so small a cell holds near the defect. By this method, the last electron at a charge of −3 is bound hardly more deeply, if at all, than one that traps itself in the perfect crystal, which gains 0.91 eV with its self-interaction avoided. So it may belong or pass to the host, and that charge may not be stable. The charges 0 and −2 are stable by 0.07 eV at most, which is within this method's error, so they may not all be stable. Each charge's spin was chosen at a k-point that splits degenerate levels, and in PBEsol unless another came close there, so a higher one may be the true one. Only the nearest neighbours are listed, so longer bonds may be left out. In such a compound of Pt, HSE06's gap may be too wide as well as too narrow, and the levels' depths err with it. The edges' error also passes into the formation energies of charged states, and of those with a shallow or localised carrier."]}, "run_times": {"this_property": ["Our DFT code, r²SCAN single point, 9 runs: from 13 s (20 atoms, 36 k-points) to 70 s (80 atoms, 1 k-point, charged cell) on 4 vCPUs, summing to 7.4 min.", "Our DFT code, HSE06 single point with band energies (20 atoms, 32 k-points, bands at 1 k-point): 1.9 min on 16 vCPUs (AMD EPYC).", "Our DFT code, r²SCAN single point with band energies (20 atoms, 72 k-points, bands at 4 k-points): 22 s on 4 vCPUs (AMD EPYC).", "Our DFT code, r²SCAN DFPT Γ-point phonons, permittivity and Born charges with their ground state (20 atoms, 75 k-points, further k-points of its own for the field's response): 63 s on 16 vCPUs (AMD EPYC).", "pydefect, finite-size charge corrections, 32 runs: 2 to 4 s each on 4 vCPUs (Intel Xeon), summing to 69 s.", "Its runs, timed or not, include those on the perfect crystal, and any on an element, but not those behind its hull of competing phases."]}}